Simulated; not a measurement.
{"formula": "Zn2SnSiN4", "space_group": "Pmn2_1", "property": "elastic stiffness", "method": {"name": "r²SCAN, from the stresses under strains of about 1% with the atoms relaxed, at 0 K", "program": "dft", "known_error": "In our tests of r²SCAN on semiconductors and insulators without moments, the bulk modulus was typically 6% from the measured one (167 crystals), and the shear modulus 4%, mostly too high (57)."}, "notes": ["The constants are the independent ones, in Voigt's notation, with x along a and y in the plane of a and b.", "The first three moduli are a polycrystal's, as Hill's means of Reuss's and Voigt's bounds, and they give the sound speeds and the Debye temperature. The hydrostatic bulk modulus is a single crystal's, in the limit of zero pressure. The minimum conductivity is Cahill's estimate of what vibrations alone would carry in the same solid fully disordered, at high temperature, and isn't the crystal's.", "An elastically stable crystal can still have unstable vibrations.", "The values leave out spin–orbit coupling.", "The remaining notes are on the crystal's structure and ground state.", "The gap in r²SCAN is typically 20 to 30% too narrow, by our tests."], "values": {"bulk_modulus_GPa": 181, "shear_modulus_GPa": 92.5, "young_modulus_GPa": 237, "poisson_ratio": 0.28, "elastically_stable": true, "elastic_constants_GPa": {"C11": 332, "C12": 126, "C13": 93.8, "C22": 304, "C23": 98.2, "C33": 361, "C44": 76.3, "C55": 79.8, "C66": 88.8}, "density_g_per_cm3": 5.9, "hydrostatic_bulk_modulus_GPa": 181, "bulk_modulus_bounds_GPa": [181, 182], "shear_modulus_bounds_GPa": [90.8, 94.2], "universal_anisotropy_index": 0.19, "bulk_over_shear_modulus": 1.96, "young_moduli_along_x_y_z_GPa": [271, 245, 319], "linear_compressibilities_along_x_y_z_per_TPa": [1.75, 1.98, 1.78], "longitudinal_sound_speed_km_per_s": 7.19, "transverse_sound_speed_km_per_s": 3.96, "mean_sound_speed_km_per_s": 4.41, "debye_temperature_K": 578, "minimum_lattice_thermal_conductivity_W_per_m_K": 1.6}, "structure": {"cell": {"a": 6.348, "b": 5.623, "c": 5.256}, "sites": [["Zn", "4b", 0.2486, 0.1654, 0], ["Sn", "2a", 0, 0.347, 0.5001], ["Si", "2a", 0, 0.6733, 0.0013], ["N", "2a", 0, 0.3771, 0.8934], ["N", "2a", 0, 0.6765, 0.3331], ["N", "4b", 0.2246, 0.8224, 0.8881]], "relaxed_in": "r²SCAN", "starting_structure": "a calculated one from the Alexandria database"}, "ground_state": {"method": "r²SCAN", "program": "dft", "energy_above_hull_meV_per_atom": 21, "magnetic_order": "none"}, "run_times": {"this_property": ["r²SCAN relaxation in a fixed cell for the elastic constants, 7 runs (16 atoms, 96 k-points): from 11 s (2 steps) to 23 s (5 steps) on 16 vCPUs (AMD EPYC), summing to 2.1 min."]}}